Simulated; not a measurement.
{"material": "amorphous Si₇₀Ge₃₀ oxide", "nominal_atomic_percent": {"Ge": 10.0, "O": 66.67, "Si": 23.33}, "how_its_cells_were_made": "The learned potential PET-MAD-S 1.6 cooled 6 melts of about 100 atoms (starting temperature 4000 to 4500 K) at 88 to 99 K/ps, with its pressure corrected to DFT's, to 45% of their starting temperature, and then to 300 K in a few ps. VASP, in r²SCAN+rVV10 without spin, then relaxed each glass's atoms and volume at 0 K. Springs kept the hot anions from pairing. So fast a quench leaves more disorder than a real glass has, and the composition may really crystallise or unmix.", "cell": "Number 2 of 6. One cell's values scatter about the glass's.", "atoms_in_the_cell": {"Ge": 10, "O": 66, "Si": 23}, "structure": {"method": "A learned potential's quench, last relaxed in r²SCAN+rVV10 by our DFT code.", "cubic_cell_side_angstrom": 11.145, "positions_angstrom": {"Ge": [[2.03, 8.66, 2.84], [6.4, 9.87, 0.4], [4.14, 2.03, 2.8], [3.97, 7.2, 4.7], [6.95, 5.51, 10.94], [8.8, 7.95, 0.69], [10.89, 1.49, 5.1], [8.19, 3.82, 2.17], [8.73, 10.31, 4.06], [4.62, 4.39, 6.77]], "O": [[3.0, 8.17, 9.81], [2.13, 3.05, 10.55], [3.78, 4.94, 1.74], [4.49, 3.99, 10.58], [9.59, 8.58, 8.48], [8.48, 1.04, 0.03], [9.88, 9.03, 10.99], [3.6, 0.52, 3.41], [0.74, 5.7, 6.0], [7.04, 9.95, 4.53], [1.1, 0.94, 9.66], [9.61, 6.59, 6.95], [3.59, 8.44, 3.56], [7.83, 8.54, 6.39], [9.63, 7.34, 2.05], [6.45, 0.19, 1.37], [7.41, 5.02, 6.8], [5.73, 2.34, 3.43], [10.7, 2.81, 9.44], [4.17, 1.6, 9.6], [7.31, 4.49, 3.53], [2.94, 10.47, 8.14], [8.36, 6.53, 10.94], [4.83, 9.22, 0.32], [5.68, 7.56, 4.98], [9.22, 0.64, 8.75], [9.93, 6.33, 4.36], [0.66, 9.69, 9.14], [5.32, 3.16, 7.75], [0.21, 2.39, 0.92], [7.17, 4.13, 0.81], [3.19, 10.39, 5.59], [7.41, 2.78, 5.48], [7.23, 10.2, 10.01], [0.43, 7.3, 10.04], [3.1, 3.19, 3.56], [9.84, 4.28, 1.99], [8.67, 2.97, 7.83], [5.3, 9.46, 6.7], [10.81, 1.86, 6.84], [9.67, 4.22, 5.78], [1.42, 1.03, 5.08], [7.3, 8.64, 1.24], [2.65, 5.89, 10.8], [1.92, 6.24, 8.28], [2.9, 4.48, 6.65], [9.8, 8.94, 4.19], [10.88, 2.5, 3.64], [6.72, 1.4, 9.09], [0.79, 7.55, 3.3], [6.9, 4.79, 9.37], [1.21, 4.45, 2.46], [9.51, 0.4, 5.02], [8.81, 10.77, 2.37], [3.1, 5.8, 4.02], [4.86, 0.74, 7.2], [2.36, 8.46, 1.15], [5.39, 6.29, 0.1], [8.17, 2.1, 2.42], [1.49, 10.19, 3.45], [3.97, 1.96, 1.07], [5.14, 5.84, 7.62], [2.69, 10.54, 10.76], [3.03, 7.18, 6.18], [5.24, 4.31, 5.15], [7.38, 7.11, 8.39]], "Si": [[6.42, 8.89, 5.65], [7.92, 0.53, 9.73], [2.75, 4.64, 2.95], [3.28, 9.09, 11.12], [10.71, 8.63, 9.65], [4.06, 10.51, 6.94], [1.88, 10.71, 9.36], [9.93, 2.03, 8.21], [0.01, 3.35, 2.27], [3.68, 2.61, 10.77], [5.28, 1.71, 8.42], [2.42, 11.13, 4.39], [2.14, 5.92, 6.74], [6.39, 3.46, 4.4], [7.98, 0.77, 1.56], [8.3, 3.71, 6.47], [4.06, 5.34, 0.21], [1.98, 6.9, 9.73], [6.69, 5.7, 8.07], [0.71, 2.29, 10.48], [10.29, 5.72, 5.79], [10.32, 7.6, 3.46], [8.62, 7.72, 7.54]]}}, "density": {"method": "The volume that VASP's r²SCAN+rVV10 gave after the learned potential's quench.", "known_error": "It was 4% from the measured density (root mean square) in 45 oxide glasses and dense films.", "g_per_cm3": 2.91}, "thermal_conductivity": {"method": "Calculated by the harmonic theory of Allen and Feldman, in r²SCAN+rVV10 without spin, by our plane-wave PAW DFT code. That relaxed the cell's atoms again at its volume, to 0.003 eV/Å, and found its force constants by perturbation theory, at 500 eV and Γ. They were interpolated to 4×4×4 wavevectors, with the long-ranged forces of the Born charges. A mode's diffusivity sums its couplings to the others by the heat flux, and we gave that sum's delta function a Gaussian's standard deviation of 1.4 meV, which is four spacings of the lower half of the modes. The modes have Bose–Einstein statistics, and the structure is frozen at every temperature. Anharmonicity, the long free paths of sound waves, any electrons' heat and a film's interfaces are left out.", "known_error": "It usually reads low, and it failed its check on films. For about 55 bulk oxide glasses at room temperature, it gave a median 0.8 of the measured value, and 0.65 to 1.1 for eight in ten. About a quarter of those were measured as diffusivities, which we multiplied by our own heat capacities. For 19 oxide and nitride films the median was 0.8 too, but that range was 0.5 to 1.6, and it predicted the changes between one laboratory's films no better than assuming none. In–Zn and In–Ga–Zn oxides read 0.45 to 0.75, and no oxide of Hf or Zr could be checked. Other temperatures are nearly unchecked, and the cold values can be much lower still, as Si₃N₄'s was at 100 K.", "at_300_k_w_per_m_k": 0.892, "along_x_y_and_z_at_300_k_w_per_m_k": [0.993, 0.688, 0.997], "by_temperature_w_per_m_k": {"100 K": 0.504, "150 K": 0.666, "200 K": 0.768, "250 K": 0.84, "300 K": 0.892, "400 K": 0.965, "500 K": 1.01, "600 K": 1.04}}, "dielectric_response": {"method": "Perturbation theory in r²SCAN+rVV10 by our DFT code, on a shifted 2×2×2 mesh, with the ions' part from the harmonic modes at Γ. One soft mode can dominate that part in a cell.", "known_error": "These weren't themselves checked against measurements. In 356 oxide cells both constants were a median 2% above those of a method in VASP, whose static constant erred by about 25% against measured oxides. That one was 1.6 to 1.8 times too high for five of nine films with much La or Zr, and only 0.4 to 0.6 of the four highest measured constants, those of Nb₂O₅, SrTa₂O₆, LaLuO₃ and a bismuth borate.", "electronic_dielectric_constant": 2.43, "static_dielectric_constant": 4.75, "mean_born_charges_e": {"Ge": 3.29, "O": -1.66, "Si": 3.34}}, "run_times": ["r²SCAN+rVV10 relaxation, perturbation theory with a field and Allen–Feldman sums in our DFT code (99 atoms): 433 s on 16 vCPUs (AMD EPYC)."]}